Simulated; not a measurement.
{"formula": "Sc3RhO6", "space_group": "R-3", "property": "Bader charges", "method": {"name": "r²SCAN, with Bader's analysis of the density", "program": "our DFT code", "known_error": "In our tests on over 100 crystals, our DFT code's and VASP's mean charges of an element differed by 0.01 e in the median, and by about 0.3 e at most, in perchlorates, where our DFT code's match a calculation with all the electrons."}, "notes": ["A Bader charge is not an oxidation state: in a salt it's usually smaller, and in an alloy it also counts how the atoms share the space.", "Our own script averages the atoms' charges, and gives any maximum of the density on a bond between two like atoms of a non-metal or metalloid to those atoms.", "The remaining notes are on the crystal's structure and ground state.", "In our tests on compounds of Rh, Ir, Pd, Pt or Au with oxygen or a halogen, the gap in r²SCAN was typically 30 to 50% narrower than HSE06's, which may itself be too wide."], "values": {"mean_charges_e": {"Sc": 2.1, "Rh": 1.34, "O": -1.27}, "mean_basin_volumes_Å3": {"Sc": 8.6, "Rh": 12.2, "O": 13.0}}, "structure": {"cell": {"a": 8.832, "c": 10.318}, "sites": [["Sc", "18f", 0.0429, 0.2665, 0.2051], ["Rh", "3a", 0, 0, 0], ["Rh", "3b", 0, 0, 0.5], ["O", "18f", 0.0226, 0.2135, 0.4009], ["O", "18f", 0.0278, 0.1871, 0.8724]], "relaxed_in": "r²SCAN", "starting_structure": "a calculated one from the Alexandria database"}, "ground_state": {"method": "r²SCAN", "program": "our DFT code", "energy_above_hull_meV_per_atom": 5, "magnetic_order": "none"}, "run_times": {"this_property": ["Our DFT code, r²SCAN single point with Bader charges (20 atoms, 196 k-points): 8 s on 16 vCPUs (AMD EPYC)."]}}